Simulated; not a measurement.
{"formula": "ZrP2O7", "space_group": "Pnnm", "property": "point defect", "of": {"defect": "interstitial Li"}, "method": {"name": "HSE06 supercell at one k-point, with the atoms held where r²SCAN left them after a search in PBEsol, and corrected for its size", "program": "VASP 6.6.1, with our DFT code for the band gap and the permittivities, and pydefect 0.10.1 for the correction"}, "notes": ["Charges from +1 to −1 were calculated, in a supercell of 80 atoms whose images lie 10.9 Å apart. There, at one mean-value k-point, away from Γ, VASP relaxed eight defect structures with PBEsol, and then, with r²SCAN, the best at each charge that the defect held. A relaxation stops, often at its first step in the second functional, once it is predicted to gain under 4 meV more in the first or 8 meV in the second, and that gain is counted. One that runs out of steps may have up to 50 meV left. The size correction (after Kumagai and Oba) uses a static permittivity of 7.8 to 8.3 by axis.", "Only its likeliest places were calculated, so a lower one may have been missed. Only the nearest neighbours are listed, so longer bonds may be left out.", "The remaining notes are on the crystal's structure and ground state.", "A real form can lie above another if it is made at high pressure or temperature. DFT can also misrank two forms, as r²SCAN puts rutile above anatase, and hcp Co above bcc.", "The gap in r²SCAN is typically 20 to 30% too narrow, by our tests."], "caution": "Some of these results are doubtful; see the notes after them.", "structure": {"cell": {"a": 6.797, "b": 8.482, "c": 5.442}, "sites": [["Zr", "2a", 0, 0, 0], ["P", "4g", 0.1889, 0.3932, 0], ["O", "2c", 0, 0.5, 0], ["O", "4g", 0.1189, 0.2242, 0], ["O", "8h", 0.198, 0.933, 0.2691]], "relaxed_in": "r²SCAN", "starting_structure": "a measured one from the Crystallography Open Database"}, "values": {"host_band_gap_eV": 6.07, "stable_charges": [1, 0], "further_charges_may_be_stable": true, "transition_levels": [{"charges": "+1/0", "above_valence_band_eV": null, "below_conduction_band_eV": null}]}, "ground_state": {"method": "r²SCAN", "program": "our DFT code", "energy_above_hull_meV_per_atom": 19, "magnetic_order": "none"}, "notes_on_the_results": {"notes": ["The perfect crystal gains by a distortion that a defect or a carrier set off in another calculation, so it is probably unstable at 0 K, and these numbers are for the undistorted form.", "VASP then ran HSE06 on two of the defect's structures and on the perfect cell, with the atoms held. Those are the states that were stable in r²SCAN or might become so, and the hybrid hasn't tested any other charge. The valence-band top is the perfect cell's highest level, moved by r²SCAN's step from its k-point to the true top, and the gap of 6.1 eV is HSE06's by our DFT code.", "As the Fermi level rises through the gap, the defect's charge goes from +1 to 0. (+1/0) isn't settled: at a charge of 0, the study in r²SCAN, with self-interaction taken out, traps its electron, and the hybrid binds it less than that study does, and by under 0.6 eV if at all, on a structure from that study. It isn't known whether the defect can turn negative.", "Counting from the valence-band top, the study from r²SCAN's energies, in the same gap, has (+1/0) at 4.63 eV. That study's energy at a charge of 0 isn't plain r²SCAN's, whose self-interaction tends to spread a carrier. The trapped electron's energy is taken from its orbital, as calculated in the same structure without that carrier.", "At a charge of +1, it has 4 O at 2.14 to 2.21 Å.", "With self-interaction taken out, the study in r²SCAN traps an electron 1.44 eV from the conduction-band bottom, at a charge of 0. Methods can differ by half an eV or more on such a carrier, even on one structure.", "These further numbers aren't settled. A state at a charge of 0 isn't counted, since a carrier is bound less than in r²SCAN with its self-interaction taken out. If it is counted, then by HSE06's own states, at +1 and 0, (+1/0) lies 0.56 eV below the conduction-band bottom.", "No starting structure put a second electron into the first one's distortion, so a state with two may lie lower than any here, which would deepen its level or add one.", "HSE06 often makes so wide a gap too narrow, by a few tenths of an eV or, in the widest, by over 2 eV, so levels may lie further from one edge or both than is given, and one just inside the true gap may be missed.", "The remaining notes are on the crystal's structure and ground state.", "Its volume ends 6% larger than in the measured structure from which it began, which is beyond the usual error.", "The crystal lies 19 meV per atom above another structure of this formula, one built by analogy with a form of HfP₂O₇, in space group P2_1/c."], "on_the_method": {"known_error": "This sort of defect wasn't checked systematically, but donors' levels deeper than 0.1 eV were 0.3 eV from measured ones on average, and anion vacancies' 0.5 eV."}}, "run_times": {"this_property": ["Our DFT code, r²SCAN single point (20 atoms, 36 k-points): 9 s on 4 vCPUs (Intel Xeon).", "Our DFT code, HSE06 single point with band energies (20 atoms, 24 k-points, bands at 3 k-points): 65 s on 16 vCPUs (Intel Xeon).", "Our DFT code, r²SCAN single point with band energies (20 atoms, 90 k-points, bands at 4 k-points): 20 s on 4 vCPUs (Intel Xeon).", "Our DFT code, r²SCAN DFPT Γ-point phonons, permittivity and Born charges with their ground state (20 atoms, 36 k-points, further k-points of its own for the field's response): 35 s on 16 vCPUs (AMD EPYC).", "pydefect, finite-size charge corrections, 13 runs: 2 to 3 s each on 4 vCPUs (AMD EPYC), summing to 34 s.", "Its runs, timed or not, include those on the perfect crystal, and the semilocal search for the defect's structures."]}}